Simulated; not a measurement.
{"formula": "Ga2AsP", "space_group": "R3m", "property": "spin–orbit splittings at the band edges", "method": {"name": "r²SCAN with spin–orbit coupling", "program": "dft", "known_error": "In our tests on 11 semiconductors with no atom heavier than tellurium, r²SCAN's split-off energies were typically 5% under the measured ones (in Carrier and Wei, arXiv:cond-mat/0403409), while its gaps are usually too narrow, and its spin splittings have had only one test against measurement (Sakano et al., arXiv:1205.3005)."}, "notes": ["The bands, and so the gap, were made self-consistent with spin–orbit coupling, with no atom moved.", "The remaining notes are on the crystal's structure and ground state.", "The gap in r²SCAN is typically 20 to 30% too narrow, by our tests."], "caution": "The crystal's structure or ground state is in some doubt; see the notes after the results.", "structure": {"cell": {"a": 3.93, "c": 19.261}, "sites": [["Ga", "3a", 0, 0, 0], ["Ga", "3a", 0, 0, 0.4952], ["As", "3a", 0, 0, 0.6224], ["P", "3a", 0, 0, 0.1226]], "relaxed_in": "r²SCAN", "starting_structure": "a calculated one from the Materials Project"}, "values": {"r²SCAN_gap_without_the_coupling_eV": 1.46, "r²SCAN_gap_with_the_coupling_eV": 1.38, "valence_top_at": "Γ", "conduction_bottom_at": "Γ", "valence_split_off_energy_eV": 0.23, "valence_spin_splitting_meV": 0, "valence_spin_splitting_coefficient_α_eV_Å": "under 0.05", "conduction_spin_splitting_meV": 0, "conduction_spin_splitting_coefficient_α_eV_Å": 0.06}, "measured": ["Measured on Ga2AsP (alloy, F-43m): band gap 2.0 eV (300 K)."], "ground_state": {"method": "r²SCAN", "program": "dft", "energy_above_hull_meV_per_atom": 10, "magnetic_order": "none"}, "notes_on_the_results": {"notes": ["Without the coupling, the valence edge at Γ has three levels within 108 meV. With it, the second pair of levels there lies 79 meV lower than the first, and the third 290 meV lower. That fits one threefold level which the crystal field has split, with a split-off energy of 233 meV, though the levels' orbitals weren't examined.", "Without the coupling, the conduction edge isn't a threefold level that lies clear of the other bands, so it gets no split-off energy.", "Spins at the valence edge: the band's two branches lie within 1 meV of each other. Near Γ they have no splitting that is linear in k, or one with a coefficient under 0.05 eV Å.", "Spins at the conduction edge: the band's two branches lie within 1 meV of each other. Near Γ they part by 2αk, with a linear coefficient α of 0.06 eV Å across [0 0 1] and next to nothing along it. The spins circle round the point at right angles to k, in Rashba's pattern. Their component along any one axis makes up at most 50% of their squared length, with each direction of k weighted by its splitting squared. By the same measure, Rashba's pattern makes up 100%.", "The remaining notes are on the crystal's structure and ground state.", "Another structure of this formula, one from Alexandria in space group I-42d, lies 6 meV per atom below the crystal."]}, "run_times": {"this_property": ["r²SCAN+SOC single point with band energies (4 atoms, 108 k-points, with a search for the band edges over many further k-points): 7 s on 16 vCPUs (AMD EPYC)."]}}